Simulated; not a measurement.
{"formula": "LaAg5Cl8", "space_group": "I-4", "property": "electric field gradients and quadrupole couplings", "method": {"name": "r²SCAN", "program": "dft", "known_error": "In our tests on 74 crystals, 83 quadrupole couplings of various elements lay typically 10% from the measured ones, and within 25% four times in five, though small ones can be far off."}, "notes": ["The gradients are for atoms at rest. Vzz is the tensor's principal value of largest size. A coupling is the size of eQVzz/h, for the isotope's tabulated quadrupole moment Q (Stone, IAEA, INDC(NDS)-0833, 2021). A site's number counts its element's sites in the structure's order.", "The remaining notes are on the crystal's structure and ground state.", "r²SCAN puts Cu's and Ag's filled d levels too high, so such a compound's gap is typically 1 to 2 eV too narrow, and can close."], "values": {"sites": {"Ag1": {"Vzz_1e21_V_per_m2": 9.67, "asymmetry": 0.0}, "Ag2": {"Vzz_1e21_V_per_m2": 8.84, "asymmetry": 0.05}, "La": {"Vzz_1e21_V_per_m2": 8.37, "asymmetry": 0.0, "isotope": "139La", "quadrupole_coupling_size_MHz": 41.7, "highest_NQR_line_MHz": 8.94}, "Cl1": {"Vzz_1e21_V_per_m2": 4.19, "asymmetry": 0.5, "Vzz_axis": "at 24° to its shortest bond (to Ag)", "isotope": "35Cl", "quadrupole_coupling_size_MHz": 8.28, "highest_NQR_line_MHz": 4.31}, "Cl2": {"Vzz_1e21_V_per_m2": 3.09, "asymmetry": 0.23, "Vzz_axis": "at 17° to its shortest bond (to Ag)", "isotope": "35Cl", "quadrupole_coupling_size_MHz": 6.11, "highest_NQR_line_MHz": 3.08}}}, "structure": {"cell": {"a": 8.767, "c": 8.317}, "sites": [["Ag", "2a", 0, 0, 0], ["Ag", "8g", 0.1188, 0.2465, 0.6498], ["La", "2c", 0, 0.5, 0.25], ["Cl", "8g", 0.0261, 0.3029, 0.9456], ["Cl", "8g", 0.0475, 0.1946, 0.3383]], "relaxed_in": "r²SCAN", "starting_structure": "a calculated one from the Alexandria database"}, "ground_state": {"method": "r²SCAN", "program": "dft", "energy_above_hull_meV_per_atom": 37, "magnetic_order": "none"}, "notes_on_the_results": {"notes": ["By Löwdin's projections, Cl1's p orbital along the axis of Vzz holds 1.81 electrons, and the two across it 1.88 each on average; Cl2's p orbital along the axis of Vzz holds 1.83 electrons, and the two across it 1.84 each on average. These counts move charge from anions to cations, so they compare only between sites with like neighbours, and to about 0.03 electron. In our tests an imbalance of under 0.2 electron followed the gradient poorly."]}, "run_times": {"this_property": ["r²SCAN single point with electric field gradients (14 atoms, 108 k-points): 32 s on 4 vCPUs (Intel Xeon).", "r²SCAN single point (14 atoms, 108 k-points): 44 s on 4 vCPUs (Intel Xeon).", "Together these used 5.1 vCPU-minutes."]}}